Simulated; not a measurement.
{"formula": "Sc6AlBi2", "space_group": "P-62m", "property": "plasma frequency and Fermi velocity", "method": {"name": "r²SCAN", "program": "The DFT code and BoltzTraP2 26.3.1", "known_error": "In our tests on 28 metals, its plasma frequencies missed the measured ones by 13% in the median and were mostly too high, most of all in the magnets Fe and FeSn, at 1.7 and 2.6 times the measured."}, "notes": ["BoltzTraP2 interpolated the bands from 108 irreducible k-points. The sums over the Fermi surface are at 300 K, without spin–orbit coupling. The plasma frequency is Drude's, unscreened. All electrons are taken to have one mean free path λ, which isn't calculated. Correlations that make electrons heavier are left out.", "These are the figures of the magnetic order that is given, and can change much with that order.", "The remaining notes are on the crystal's structure and ground state.", "r²SCAN can give a metal moments that are too large, or that the real one lacks, and can choose the wrong order."], "structure": {"cell": {"a": 7.686, "c": 4.253}, "sites": [["Sc", "3f", 0.3996, 0, 0], ["Sc", "3g", 0.7621, 0, 0.5], ["Al", "1a", 0, 0, 0], ["Bi", "2d", "1/3", "2/3", 0.5]], "relaxed_in": "r²SCAN", "starting_structure": "a calculated one from the Alexandria database"}, "values": {"plasma_frequency_eV": 1.64, "rms_fermi_velocity_1e5_m_per_s": 1.85, "resistivity_times_mean_free_path_1e-16_ohm_m2": 39.0, "lowest_plasma_frequency_eV": 1.41, "highest_plasma_frequency_eV": 2.02, "resistivity_times_mean_free_path_along_best_axis_1e-16_ohm_m2": 27.4, "resistivity_times_mean_free_path_along_worst_axis_1e-16_ohm_m2": 49.4, "spin_polarisation_of_current_percent": -24}, "ground_state": {"method": "r²SCAN", "program": "dft", "energy_above_hull_meV_per_atom": 16, "magnetic_order": "ferromagnetic"}, "notes_on_the_results": {"notes": ["The plasma frequency is 1.41 eV in the ab plane and 2.02 along c, with a root mean square of 1.64.", "The resistivity times λ is 49.4 × 10⁻¹⁶ Ω m² in the ab plane and 27.4 along c, with a harmonic mean of 39.0.", "The mean plasma frequency is 1.01 eV for the majority spin and 1.29 eV for the minority spin, which add in squares. In these sums the two spins have 0.15 and 0.58 states per eV and atom, with root-mean-square velocities of 2.56 and 1.63 × 10⁵ m/s. With one relaxation time, the current's spin polarisation is 24%, in favour of the minority spin."]}, "run_times": {"this_property": ["r²SCAN single point with band energies, 3 runs (9 atoms, 576 k-points, spin-polarised): from 27 s (bands at 42 k-points) to 97 s (bands at 320 k-points) on 16 vCPUs (AMD EPYC), summing to 2.6 min.", "BoltzTraP2, band interpolation and Boltzmann transport, 2 runs (9 atoms, 11 bands): 4 s (42 irreducible k-points) and 4 s (108 irreducible k-points) on 4 vCPUs (AMD EPYC).", "Together these used 43 vCPU-minutes."]}}